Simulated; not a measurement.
{"material": "amorphous Hf₀.₇Tm₀.₃O₁.₈₅ on InGaAs₂", "family": "amorphous insulators on silicon, germanium and other cubic channels", "design": {"channel": "InGaAs2", "host": "Hf", "guest": "Tm", "share": 0.3, "nitrogen": 0}, "what": "one cell of amorphous Hf₀.₇Tm₀.₃O₁.₈₅", "formula": "Hf24Tm10O63", "method": "Quenched from the melt with the learned potential PET-MAD, which also gave the vibrations, and relaxed with its cell in r²SCAN (our DFT code). The gap with vibrations is from one snapshot, so its difference from the gap at rest is noisy. A gap is at Γ. It passes over one filled level for every 20 anions, and up to as many empty ones that are spread over fewer than ten atoms. The optical permittivity is from r²SCAN in VASP.", "check_against_measurements": {"summary": "This method failed its check, against internal photoemission from one group on 12 channels and photoemission from seven groups on silicon. Between channels, a change in the insulator's conduction edge over the channel's valence edge was 0.68 eV off (root mean square), where 0.5 was allowed and predicting no change gives 0.70. A change of insulator was 0.69 eV off for electrons, against 0.64, and 0.87 for holes, against 0.92. Without silica, both were about twice as far off as predicting no change. Against internal photoemission, the conduction edges of insulators other than silica lay 0.5 eV too low on silicon, on average, and 0.5 eV too high on germanium. Barriers for holes were 0.7 eV too high on average, and Al₂O₃'s and HfO₂'s on silicon 0.9 to 2.3 eV too high. Nine of the alloy channels weren't compared, SiGe among them. The channel's gap, which the barrier for electrons subtracts, is unchecked, as are the density, the permittivity and the bonds.", "properties": {}}, "known_limit": "Where our DFT code holds a lanthanide's 4f shell in the core, it uses pslibrary's PAW files with an added f projector. That projector was set by agreement with VASP, so a repeat in VASP isn't wholly independent.", "caveats": ["The learned potential treated Tm as Lu. DFT has Tm with its 4f shell in the core, so the edges leave out any 4f levels.", "By our own rule, a cell is partly crystallised if its cations' strongest Bragg peak is over half a perfect crystal's. Glassy ones have 0.15 to 0.4 of it, and some lie between.", "The hybrid's gaps of these glasses can miss those of real films by about 2 eV either way. Silica's is 9.9 eV against a measured 8.9 (Afanas'ev and Stesmans, 2000)."], "quench_ps": 13.8, "partly_crystallised": false, "density_g_cm3": 9.339, "optical_permittivity_zz": 4.106, "gap_ev": {"r2scan": 4.662, "hse06": 5.726, "dielectric_dependent_pbe0": 6.418, "dielectric_dependent_pbe0_with_vibrations": 6.262}, "cations": {"Hf": {"anions_around": 6.417, "median_bond_angstrom": 2.107}, "Tm": {"anions_around": 6.9, "median_bond_angstrom": 2.236}}, "largest_force_left_ev_angstrom": 0.016, "structure_from_learned_potential": {"lattice_angstrom": [[10.777, 0.0, 0.0], [0.0, 10.777, 0.0], [0.0, 0.0, 10.777]], "sites_fractional": [["O", 0.7287, 0.9529, 0.3604], ["Hf", 0.762, 0.0209, 0.1911], ["O", 0.3977, 0.108, 0.3325], ["O", 0.3089, 0.9936, 0.8279], ["Hf", 0.7181, 0.4317, 0.5527], ["O", 0.7198, 0.6379, 0.345], ["O", 0.5344, 0.9741, 0.7519], ["Tm", 0.5751, 0.7236, 0.4443], ["O", 0.6639, 0.3672, 0.3864], ["O", 0.6419, 0.1726, 0.2169], ["O", 0.5984, 0.1057, 0.5256], ["O", 0.0047, 0.3089, 0.875], ["O", 0.1821, 0.5208, 0.4242], ["O", 0.9168, 0.1217, 0.2271], ["Hf", 0.3037, 0.6307, 0.5223], ["Hf", 0.9661, 0.2625, 0.3529], ["O", 0.4658, 0.5298, 0.9404], ["O", 0.4744, 0.8568, 0.3315], ["Hf", 0.2831, 0.1848, 0.1924], ["O", 0.2583, 0.7375, 0.8628], ["O", 0.8587, 0.8608, 0.169], ["O", 0.7443, 0.6063, 0.0869], ["Hf", 0.0096, 0.5287, 0.5364], ["Hf", 0.9438, 0.9428, 0.8224], ["Hf", 0.0784, 0.6616, 0.8104], ["O", 0.6036, 0.9509, 0.0932], ["O", 0.5703, 0.326, 0.6467], ["O", 0.412, 0.3461, 0.3833], ["O", 0.005, 0.6911, 0.4347], ["O", 0.113, 0.8788, 0.7333], ["O", 0.2541, 0.7729, 0.1237], ["O", 0.4632, 0.8099, 0.9632], ["Tm", 0.5968, 0.2784, 0.0526], ["Hf", 0.4381, 0.4765, 0.2442], ["O", 0.7401, 0.7938, 0.9138], ["O", 0.7829, 0.325, 0.989], ["Hf", 0.0816, 0.8344, 0.5455], ["O", 0.1799, 0.9949, 0.5266], ["O", 0.8789, 0.4392, 0.4195], ["Hf", 0.3206, 0.6277, 0.0128], ["Tm", 0.259, 0.3209, 0.5123], ["O", 0.3318, 0.4792, 0.6259], ["O", 0.1431, 0.6651, 0.627], ["O", 0.5846, 0.1547, 0.8953], ["O", 0.6969, 0.8214, 0.5698], ["Tm", 0.198, 0.9169, 0.9782], ["Tm", 0.9544, 0.2035, 0.0387], ["O", 0.8149, 0.0471, 0.9899], ["O", 0.3533, 0.1325, 0.6049], ["O", 0.2735, 0.5269, 0.1665], ["Tm", 0.1482, 0.6542, 0.2732], ["Hf", 0.1901, 0.0609, 0.7013], ["Tm", 0.8535, 0.782, 0.3504], ["O", 0.9135, 0.3607, 0.2006], ["O", 0.4842, 0.6658, 0.1374], ["Tm", 0.9711, 0.2562, 0.6691], ["O", 0.6071, 0.4399, 0.1717], ["Hf", 0.658, 0.9814, 0.9032], ["Hf", 0.6022, 0.6587, 0.9731], ["O", 0.016, 0.4941, 0.7218], ["Hf", 0.2026, 0.3325, 0.8832], ["O", 0.9528, 0.5803, 0.9344], ["Hf", 0.7761, 0.4846, 0.2455], ["Hf", 0.496, 0.1737, 0.7243], ["O", 0.8631, 0.1749, 0.4931], ["Hf", 0.8564, 0.4363, 0.8626], ["Hf", 0.7708, 0.012, 0.5424], ["O", 0.9968, 0.0693, 0.6932], ["Hf", 0.4412, 0.866, 0.1527], ["Hf", 0.7359, 0.7004, 0.7066], ["Hf", 0.414, 0.8347, 0.7757], ["O", 0.7758, 0.9949, 0.7437], ["O", 0.917, 0.7612, 0.7362], ["O", 0.06, 0.3385, 0.5153], ["O", 0.3147, 0.0108, 0.1183], ["Hf", 0.8908, 0.7173, 0.0522], ["O", 0.3992, 0.7909, 0.5895], ["O", 0.5484, 0.7035, 0.7792], ["Tm", 0.4898, 0.4817, 0.7441], ["O", 0.4128, 0.3029, 0.14], ["O", 0.2007, 0.5157, 0.9085], ["O", 0.1728, 0.2491, 0.7129], ["O", 0.4272, 0.6003, 0.3864], ["Hf", 0.5519, 0.2123, 0.3776], ["O", 0.9608, 0.6402, 0.2051], ["O", 0.5986, 0.5721, 0.5894], ["O", 0.8048, 0.3506, 0.7004], ["O", 0.06, 0.0484, 0.9304], ["O", 0.7007, 0.545, 0.8366], ["O", 0.0272, 0.805, 0.9512], ["O", 0.3875, 0.2996, 0.8227], ["Tm", 0.3633, 0.9622, 0.461], ["O", 0.9249, 0.9119, 0.4916], ["O", 0.1751, 0.2436, 0.0446], ["O", 0.2226, 0.7853, 0.4157], ["O", 0.1543, 0.2321, 0.3211], ["O", 0.8304, 0.5826, 0.5964]]}, "structure_after_r2scan": {"lattice_angstrom": [[10.871, -0.211, 0.292], [-0.211, 10.59, 0.139], [0.292, 0.139, 10.796]], "sites_fractional": [["O", 0.7186, 0.9201, 0.3606], ["Hf", 0.7565, 0.0107, 0.1973], ["O", 0.3844, 0.1149, 0.3242], ["O", 0.3316, 0.0046, 0.8203], ["Hf", 0.7181, 0.4271, 0.5582], ["O", 0.7248, 0.6342, 0.3529], ["O", 0.5538, 0.9841, 0.737], ["Tm", 0.5822, 0.7403, 0.4389], ["O", 0.6727, 0.3582, 0.3932], ["O", 0.6408, 0.1715, 0.2082], ["O", 0.5934, 0.0898, 0.4916], ["O", 0.991, 0.2992, 0.8711], ["O", 0.1864, 0.5207, 0.4292], ["O", 0.9064, 0.1208, 0.2362], ["Hf", 0.3033, 0.6397, 0.5222], ["Hf", 0.9622, 0.2643, 0.3577], ["O", 0.4658, 0.5232, 0.9478], ["O", 0.4724, 0.8617, 0.3184], ["Hf", 0.2713, 0.1847, 0.188], ["O", 0.279, 0.7371, 0.8682], ["O", 0.8632, 0.8617, 0.1643], ["O", 0.7366, 0.6109, 0.0906], ["Hf", 0.0116, 0.5254, 0.5427], ["Hf", 0.9398, 0.9432, 0.8312], ["Hf", 0.0908, 0.6656, 0.8101], ["O", 0.6118, 0.9491, 0.099], ["O", 0.5697, 0.3197, 0.662], ["O", 0.4139, 0.3517, 0.3914], ["O", 0.0114, 0.6945, 0.4399], ["O", 0.1428, 0.8645, 0.7395], ["O", 0.2542, 0.7687, 0.1159], ["O", 0.4975, 0.8436, 0.948], ["Tm", 0.5894, 0.2885, 0.0523], ["Hf", 0.4319, 0.4814, 0.2524], ["O", 0.7506, 0.7975, 0.9003], ["O", 0.7796, 0.3331, 0.9951], ["Hf", 0.0657, 0.8458, 0.5595], ["O", 0.1828, 0.9981, 0.5258], ["O", 0.8826, 0.4421, 0.421], ["Hf", 0.3142, 0.6111, 0.0163], ["Tm", 0.252, 0.322, 0.5173], ["O", 0.3286, 0.4836, 0.629], ["O", 0.1417, 0.6677, 0.6243], ["O", 0.5735, 0.1519, 0.9076], ["O", 0.6924, 0.8199, 0.583], ["Tm", 0.2054, 0.9172, 0.9672], ["Tm", 0.937, 0.2194, 0.052], ["O", 0.8241, 0.0462, 0.9854], ["O", 0.3574, 0.1383, 0.6029], ["O", 0.2664, 0.5225, 0.1783], ["Tm", 0.1515, 0.6605, 0.2803], ["Hf", 0.1959, 0.0557, 0.704], ["Tm", 0.8665, 0.7779, 0.3481], ["O", 0.9097, 0.3616, 0.2025], ["O", 0.4759, 0.6742, 0.1246], ["Tm", 0.9583, 0.2251, 0.6718], ["O", 0.6004, 0.4379, 0.1899], ["Hf", 0.6568, 0.9857, 0.9034], ["Hf", 0.604, 0.6634, 0.9721], ["O", 0.0206, 0.4959, 0.7284], ["Hf", 0.1834, 0.3247, 0.8778], ["O", 0.9495, 0.5839, 0.9299], ["Hf", 0.7725, 0.4815, 0.2548], ["Hf", 0.4778, 0.168, 0.742], ["O", 0.8574, 0.1697, 0.4996], ["Hf", 0.8574, 0.4378, 0.8525], ["Hf", 0.756, 0.0053, 0.5431], ["O", 0.0066, 0.0328, 0.6736], ["Hf", 0.4381, 0.8708, 0.1447], ["Hf", 0.7419, 0.6974, 0.7096], ["Hf", 0.4305, 0.8384, 0.7688], ["O", 0.7858, 0.0169, 0.7436], ["O", 0.9289, 0.7745, 0.7221], ["O", 0.0499, 0.3333, 0.5224], ["O", 0.3115, 0.0136, 0.1094], ["Hf", 0.8937, 0.7119, 0.0574], ["O", 0.4131, 0.7943, 0.5845], ["O", 0.5482, 0.6965, 0.7814], ["Tm", 0.4826, 0.4825, 0.7445], ["O", 0.4035, 0.3091, 0.1418], ["O", 0.1945, 0.5114, 0.9091], ["O", 0.1622, 0.2442, 0.7058], ["O", 0.4345, 0.6097, 0.3867], ["Hf", 0.5455, 0.2137, 0.3652], ["O", 0.9635, 0.6401, 0.2073], ["O", 0.6055, 0.5692, 0.5924], ["O", 0.8085, 0.3452, 0.6983], ["O", 0.0846, 0.0534, 0.8925], ["O", 0.7013, 0.5433, 0.8415], ["O", 0.0298, 0.8088, 0.9496], ["O", 0.3685, 0.2944, 0.8315], ["Tm", 0.3629, 0.9629, 0.4552], ["O", 0.9165, 0.9149, 0.4842], ["O", 0.1567, 0.2441, 0.0473], ["O", 0.2301, 0.7906, 0.4162], ["O", 0.1467, 0.2352, 0.3213], ["O", 0.8367, 0.5782, 0.6066]]}, "run_times": ["r²SCAN and HSE06 on the channel's crystal in our DFT code (8 atoms): 279 s on 16 vCPUs (AMD EPYC).", "melt, quench and vibrations of the glass with PET-MAD, 6 runs (97 atoms): 1,733 to 1,949 s each on 4 vCPUs (AMD EPYC).", "r²SCAN relaxation of the glass in our DFT code, 6 runs (97 atoms): 218 to 363 s each on 16 vCPUs (Intel Xeon).", "levels of the glass in our DFT code, once with HSE06 and twice with dielectric-dependent PBE0, 6 runs (97 atoms): 447 to 944 s each on 16 vCPUs (AMD EPYC, Intel Xeon).", "melt and quench of the insulator on the channel with PET-MAD, 10 runs (234 atoms): 416 to 1,401 s each on 16 vCPUs (AMD EPYC, Intel Xeon).", "r²SCAN relaxation of the stack in our DFT code, 10 runs (234 atoms): 412 to 1,398 s each on 16 vCPUs (Intel Xeon)."]}